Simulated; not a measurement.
{"formula": "BaMg5Sb4", "space_group": "P-3m1", "property": "electric field gradients and quadrupole couplings", "method": {"name": "r²SCAN+rVV10", "program": "dft", "known_error": "In our tests on 74 crystals, 83 quadrupole couplings of various elements lay typically 10% from the measured ones, and within 25% four times in five, though small ones can be far off."}, "notes": ["The gradients are for atoms at rest. Vzz is the tensor's principal value of largest size. A coupling is the size of eQVzz/h, for the isotope's tabulated quadrupole moment Q (Stone, IAEA, INDC(NDS)-0833, 2021). A site's number counts its element's sites in the structure's order.", "Spin–orbit coupling is left out, which can move the gradients at and beside Sb. In our tests it moved some heavy elements' by next to nothing, and Bi's in Bi₂Se₃ by over half.", "The remaining notes are on the crystal's structure and ground state.", "Without spin–orbit coupling, a narrow gap in r²SCAN+rVV10 of a compound of Sb, Te, Hg or Tl can be too wide as well as too narrow.", "With spin–orbit coupling a gap in r²SCAN+rVV10 is usually too narrow, so it needn't be nearer the real one than the gap without."], "structure": {"cell": {"a": 4.663, "c": 15.392}, "sites": [["Ba", "1a", 0, 0, 0], ["Mg", "1b", 0, 0, 0.5], ["Mg", "2d", "1/3", "2/3", 0.2043], ["Mg", "2d", "1/3", "2/3", 0.6674], ["Sb", "2d", "1/3", "2/3", 0.3939], ["Sb", "2d", "1/3", "2/3", 0.8554]], "relaxed_in": "r²SCAN+rVV10", "starting_structure": "a calculated one, made by putting other elements into a structure from the Materials Project or the Crystallography Open Database and relaxing it with the learned potential PET-OMat"}, "values": {"sites": {"Ba": {"Vzz_1e21_V_per_m2": -3.11, "asymmetry": 0.0, "isotope": "137Ba", "quadrupole_coupling_size_MHz": 17.8, "highest_NQR_line_MHz": 8.88}, "Mg1": {"Vzz_1e21_V_per_m2": 0.139, "asymmetry": 0.0, "isotope": "25Mg", "quadrupole_coupling_size_MHz": 0.671, "highest_NQR_line_MHz": 0.201}, "Mg2": {"Vzz_1e21_V_per_m2": 0.038, "asymmetry": 0.0, "isotope": "25Mg", "quadrupole_coupling_size_MHz": 0.181, "highest_NQR_line_MHz": 0.054}, "Mg3": {"Vzz_1e21_V_per_m2": 0.1, "asymmetry": 0.0, "isotope": "25Mg", "quadrupole_coupling_size_MHz": 0.483, "highest_NQR_line_MHz": 0.145}, "Sb1": {"Vzz_1e21_V_per_m2": -0.27, "asymmetry": 0.0, "Vzz_axis": "along c (towards a neighbouring Mg)", "isotope": "121Sb", "quadrupole_coupling_size_MHz": 3.57, "highest_NQR_line_MHz": 1.07}, "Sb2": {"Vzz_1e21_V_per_m2": 1.82, "asymmetry": 0.0, "Vzz_axis": "along c (towards a neighbouring Mg)", "isotope": "121Sb", "quadrupole_coupling_size_MHz": 23.9, "highest_NQR_line_MHz": 7.16}}}, "ground_state": {"method": "r²SCAN+rVV10", "program": "dft", "energy_above_hull_meV_per_atom": 12, "magnetic_order": "none"}, "notes_on_the_results": {"notes": ["By Löwdin's projections, Sb1's p orbital along the axis of Vzz holds 1.63 electrons, and the two across it 1.65 each on average; Sb2's p orbital along the axis of Vzz holds 1.53 electrons, and the two across it 1.55 each on average. These counts move charge from anions to cations, so they compare only between sites with like neighbours, and to about 0.03 electron. In our tests an imbalance of under 0.2 electron followed the gradient poorly."]}, "run_times": {"this_property": ["r²SCAN+rVV10 single point with electric field gradients (10 atoms, 192 k-points): 14 s on 4 vCPUs (AMD EPYC).", "r²SCAN+rVV10 single point (10 atoms, 192 k-points): 22 s on 4 vCPUs (AMD EPYC).", "Together these used 2.4 vCPU-minutes."]}}